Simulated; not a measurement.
{"material": "amorphous Sn₀.₇La₀.₃O₁.₈₅ on GaN", "family": "amorphous insulators on GaN and silicon carbide", "design": {"channel": "GaN", "host": "Sn", "guest": "La", "share": 0.3, "nitrogen": 0}, "what": "one periodic stack of amorphous Sn₀.₇La₀.₃O₁.₈₅ and GaN(0001), with two interfaces", "formula": "Ga120La12Sn28H18N120O83", "method": "Quenched from the melt with the learned potential PET-MAD, and partly relaxed in r²SCAN with the channel's inner planes held. The barriers use this stack's line-up, HSE06 edges for the channel, and dielectric-dependent PBE0 edges for the vibrating glass. The channel is two mirrored halves, whose backs are capped with hydrogen and face each other across a gap.", "check_against_measurements": {"summary": "Barriers for holes were compared with 18 photoemission values from three groups, mostly of simple oxides on GaN. A change of insulator within one group's values was 0.63 eV off, against 1.03 eV for predicting no change, but among the metal oxides alone it was hardly better than predicting no change. Barriers for electrons failed the same check (1.6 eV off, no better than no change), and oxynitrides, the interface's own dipole and the other properties are unchecked.", "properties": {"barrier for holes": {"bar": "missed, with an error in a change of 0.63 eV, where 0.5 was allowed and predicting no change gives 1.03", "least_change_taken_as_resolved": "0.65 eV"}}, "failed": {"barrier for electrons": "an error in a change of 1.63 eV, against a bar of 0.50 and 1.60 for predicting no change"}}, "known_limit": "Against 12 measured cases on GaN and SiC, ten of this method's conduction edges were within about 0.8 eV, as often high as low. MgO's was about 3 eV too low, and that of an oxide of Al and Ti 1.5 eV too high. So a change in the barrier for electrons between insulators was no better than predicting none.", "caveats": ["By our own rule, a cell is partly crystallised if its cations' strongest Bragg peak is over half a perfect crystal's. Glassy ones have 0.15 to 0.4 of it, and some lie between.", "The hybrid's gaps of these glasses can miss those of real films by about 2 eV either way. Silica's is 9.9 eV against a measured 8.9 (Afanas'ev and Stesmans, 2000), and MgO's barriers on GaN are 2.3 eV for holes and 0.1 for electrons, against a measured 1.2 and 2.8 (Supardan and colleagues, 2019)."], "quench_ps": 13.8, "partly_crystallised": false, "strongest_bragg_peak_of_the_cations": 0.312, "barriers_ev": {"electrons": -1.048, "holes": 1.739}, "r2scan_gap_at_one_k_point_ev": 1.491, "largest_force_left_ev_angstrom": 0.04, "structure_from_learned_potential": {"lattice_angstrom": [[9.567, 5.524, 0.0], [-9.567, 5.524, 0.0], [0.0, 0.0, 47.165]], "sites_fractional": [["Ga", 0.9997, 0.4993, 0.5937], ["Ga", 0.1649, 0.8313, 0.5954], ["Ga", 0.0071, 0.0053, 0.5975], ["Ga", 0.1645, 0.3329, 0.5942], ["Ga", 0.3339, 0.6654, 0.5936], ["Ga", 0.3398, 0.1668, 0.5972], ["Ga", 0.4937, 0.4938, 0.5948], ["Ga", 0.6671, 0.8285, 0.5954], ["Ga", 0.5002, 0.9984, 0.5951], ["Ga", 0.6687, 0.3378, 0.5939], ["Ga", 0.83, 0.6644, 0.5955], ["Ga", 0.8277, 0.1655, 0.5951], ["N", 0.167, 0.6664, 0.5809], ["N", 0.3323, 0.9973, 0.5822], ["N", 0.1725, 0.1687, 0.582], ["N", 0.3304, 0.4985, 0.5807], ["N", 0.5026, 0.8331, 0.5813], ["N", 0.499, 0.3318, 0.5807], ["N", 0.6628, 0.6618, 0.5812], ["N", 0.8349, 0.9991, 0.5832], ["N", 0.6628, 0.1661, 0.5808], ["N", 0.8365, 0.5035, 0.5807], ["N", 0.9983, 0.8339, 0.5824], ["N", 0.9967, 0.3308, 0.5807], ["Ga", 0.1667, 0.6669, 0.5398], ["Ga", 0.3332, 0.0001, 0.5405], ["Ga", 0.1678, 0.1665, 0.5406], ["Ga", 0.3331, 0.4996, 0.5397], ["Ga", 0.5008, 0.8337, 0.54], ["Ga", 0.4992, 0.3327, 0.54], ["Ga", 0.6661, 0.6658, 0.5401], ["Ga", 0.8341, 0.9999, 0.5409], ["Ga", 0.6661, 0.1666, 0.5399], ["Ga", 0.8337, 0.5008, 0.5397], ["Ga", 0.9996, 0.8336, 0.5407], ["Ga", 0.9996, 0.3329, 0.5397], ["N", 0.0, 0.5, 0.5262], ["N", 0.1667, 0.8333, 0.5262], ["N", 0.0, 0.0, 0.5262], ["N", 0.1667, 0.3333, 0.5262], ["N", 0.3333, 0.6667, 0.5262], ["N", 0.3333, 0.1667, 0.5262], ["N", 0.5, 0.5, 0.5262], ["N", 0.6667, 0.8333, 0.5262], ["N", 0.5, 0.0, 0.5262], ["N", 0.6667, 0.3333, 0.5262], ["N", 0.8333, 0.6667, 0.5262], ["N", 0.8333, 0.1667, 0.5262], ["Ga", 0.0, 0.5, 0.4847], ["Ga", 0.1667, 0.8333, 0.4847], ["Ga", 0.0, 0.0, 0.4847], ["Ga", 0.1667, 0.3333, 0.4847], ["Ga", 0.3333, 0.6667, 0.4847], ["Ga", 0.3333, 0.1667, 0.4847], ["Ga", 0.5, 0.5, 0.4847], ["Ga", 0.6667, 0.8333, 0.4847], ["Ga", 0.5, 0.0, 0.4847], ["Ga", 0.6667, 0.3333, 0.4847], ["Ga", 0.8333, 0.6667, 0.4847], ["Ga", 0.8333, 0.1667, 0.4847], ["N", 0.1667, 0.6667, 0.4712], ["N", 0.3333, 1.0, 0.4712], ["N", 0.1667, 0.1667, 0.4712], ["N", 0.3333, 0.5, 0.4712], ["N", 0.5, 0.8333, 0.4712], ["N", 0.5, 0.3333, 0.4712], ["N", 0.6667, 0.6667, 0.4712], ["N", 0.8333, 1.0, 0.4712], ["N", 0.6667, 0.1667, 0.4712], ["N", 0.8333, 0.5, 0.4712], ["N", 0.0, 0.8333, 0.4712], ["N", 1.0, 0.3333, 0.4712], ["Ga", 0.1667, 0.6667, 0.4297], ["Ga", 0.3333, 1.0, 0.4297], ["Ga", 0.1667, 0.1667, 0.4297], ["Ga", 0.3333, 0.5, 0.4297], ["Ga", 0.5, 0.8333, 0.4297], ["Ga", 0.5, 0.3333, 0.4297], ["Ga", 0.6667, 0.6667, 0.4297], ["Ga", 0.8333, 1.0, 0.4297], ["Ga", 0.6667, 0.1667, 0.4297], ["Ga", 0.8333, 0.5, 0.4297], ["Ga", 0.0, 0.8333, 0.4297], ["Ga", 1.0, 0.3333, 0.4297], ["N", 0.0, 0.5, 0.4161], ["N", 0.1667, 0.8333, 0.4161], ["N", 0.0, 0.0, 0.4161], ["N", 0.1667, 0.3333, 0.4161], ["N", 0.3333, 0.6667, 0.4161], ["N", 0.3333, 0.1667, 0.4161], ["N", 0.5, 0.5, 0.4161], ["N", 0.6667, 0.8333, 0.4161], ["N", 0.5, 0.0, 0.4161], ["N", 0.6667, 0.3333, 0.4161], ["N", 0.8333, 0.6667, 0.4161], ["N", 0.8333, 0.1667, 0.4161], ["Ga", 0.0, 0.5, 0.3746], ["Ga", 0.1667, 0.8333, 0.3746], ["Ga", 0.0, 0.0, 0.3746], ["Ga", 0.1667, 0.3333, 0.3746], ["Ga", 0.3333, 0.6667, 0.3746], ["Ga", 0.3333, 0.1667, 0.3746], ["Ga", 0.5, 0.5, 0.3746], ["Ga", 0.6667, 0.8333, 0.3746], ["Ga", 0.5, 0.0, 0.3746], ["Ga", 0.6667, 0.3333, 0.3746], ["Ga", 0.8333, 0.6667, 0.3746], ["Ga", 0.8333, 0.1667, 0.3746], ["N", 0.1667, 0.6667, 0.361], ["N", 0.3333, 1.0, 0.361], ["N", 0.1667, 0.1667, 0.361], ["N", 0.3333, 0.5, 0.361], ["N", 0.5, 0.8333, 0.361], ["N", 0.5, 0.3333, 0.361], ["N", 0.6667, 0.6667, 0.361], ["N", 0.8333, 1.0, 0.361], ["N", 0.6667, 0.1667, 0.361], ["N", 0.8333, 0.5, 0.361], ["N", 0.0, 0.8333, 0.361], ["N", 1.0, 0.3333, 0.361], ["H", 0.3333, 1.0, 0.3394], ["H", 0.1667, 0.1667, 0.3394], ["H", 0.3333, 0.5, 0.3394], ["H", 0.5, 0.8333, 0.3394], ["H", 0.6667, 0.6667, 0.3394], ["H", 0.6667, 0.1667, 0.3394], ["H", 0.8333, 0.5, 0.3394], ["H", 0.0, 0.8333, 0.3394], ["H", 1.0, 0.3333, 0.3394], ["Ga", 0.9991, 0.4983, 0.9997], ["Ga", 0.1619, 0.829, 0.0007], ["Ga", 0.9984, 0.0032, 0.0001], ["Ga", 0.1658, 0.3332, 0.0015], ["Ga", 0.331, 0.6637, 0.9996], ["Ga", 0.336, 0.162, 0.9993], ["Ga", 0.4979, 0.5001, 0.9967], ["Ga", 0.6701, 0.8306, 0.0021], ["Ga", 0.5, 0.9931, 0.0014], ["Ga", 0.6697, 0.3297, 0.0013], ["Ga", 0.8291, 0.6597, 0.9989], ["Ga", 0.8269, 0.1623, 0.0009], ["N", 0.1648, 0.6635, 0.0142], ["N", 0.3324, 0.9945, 0.0139], ["N", 0.1711, 0.1669, 0.0136], ["N", 0.3345, 0.4986, 0.0134], ["N", 0.5, 0.8273, 0.0139], ["N", 0.5008, 0.3342, 0.0118], ["N", 0.6636, 0.6597, 0.0134], ["N", 0.8336, 1.0, 0.0151], ["N", 0.6624, 0.1602, 0.0155], ["N", 0.8343, 0.499, 0.0141], ["N", 0.9933, 0.8316, 0.0127], ["N", 0.9955, 0.33, 0.0136], ["Ga", 0.1665, 0.6661, 0.055], ["Ga", 0.3333, 0.9994, 0.055], ["Ga", 0.1676, 0.1666, 0.0548], ["Ga", 0.3345, 0.5004, 0.0546], ["Ga", 0.4998, 0.8323, 0.0551], ["Ga", 0.5, 0.3341, 0.054], ["Ga", 0.666, 0.6647, 0.0546], ["Ga", 0.8339, 0.0003, 0.0556], ["Ga", 0.6664, 0.1658, 0.0558], ["Ga", 0.834, 0.5004, 0.055], ["Ga", 0.9985, 0.8329, 0.0544], ["Ga", 0.9991, 0.3332, 0.0549], ["N", 0.0, 0.5, 0.0686], ["N", 0.1667, 0.8333, 0.0686], ["N", 0.0, 0.0, 0.0686], ["N", 0.1667, 0.3333, 0.0686], ["N", 0.3333, 0.6667, 0.0686], ["N", 0.3333, 0.1667, 0.0686], ["N", 0.5, 0.5, 0.0686], ["N", 0.6667, 0.8333, 0.0686], ["N", 0.5, 0.0, 0.0686], ["N", 0.6667, 0.3333, 0.0686], ["N", 0.8333, 0.6667, 0.0686], ["N", 0.8333, 0.1667, 0.0686], ["Ga", 0.0, 0.5, 0.1101], ["Ga", 0.1667, 0.8333, 0.1101], ["Ga", 0.0, 0.0, 0.1101], ["Ga", 0.1667, 0.3333, 0.1101], ["Ga", 0.3333, 0.6667, 0.1101], ["Ga", 0.3333, 0.1667, 0.1101], ["Ga", 0.5, 0.5, 0.1101], ["Ga", 0.6667, 0.8333, 0.1101], ["Ga", 0.5, 0.0, 0.1101], ["Ga", 0.6667, 0.3333, 0.1101], ["Ga", 0.8333, 0.6667, 0.1101], ["Ga", 0.8333, 0.1667, 0.1101], ["N", 0.1667, 0.6667, 0.1237], ["N", 0.3333, 1.0, 0.1237], ["N", 0.1667, 0.1667, 0.1237], ["N", 0.3333, 0.5, 0.1237], ["N", 0.5, 0.8333, 0.1237], ["N", 0.5, 0.3333, 0.1237], ["N", 0.6667, 0.6667, 0.1237], ["N", 0.8333, 1.0, 0.1237], ["N", 0.6667, 0.1667, 0.1237], ["N", 0.8333, 0.5, 0.1237], ["N", 0.0, 0.8333, 0.1237], ["N", 1.0, 0.3333, 0.1237], ["Ga", 0.1667, 0.6667, 0.1652], ["Ga", 0.3333, 1.0, 0.1652], ["Ga", 0.1667, 0.1667, 0.1652], ["Ga", 0.3333, 0.5, 0.1652], ["Ga", 0.5, 0.8333, 0.1652], ["Ga", 0.5, 0.3333, 0.1652], ["Ga", 0.6667, 0.6667, 0.1652], ["Ga", 0.8333, 1.0, 0.1652], ["Ga", 0.6667, 0.1667, 0.1652], ["Ga", 0.8333, 0.5, 0.1652], ["Ga", 0.0, 0.8333, 0.1652], ["Ga", 1.0, 0.3333, 0.1652], ["N", 0.0, 0.5, 0.1788], ["N", 0.1667, 0.8333, 0.1788], ["N", 0.0, 0.0, 0.1788], ["N", 0.1667, 0.3333, 0.1788], ["N", 0.3333, 0.6667, 0.1788], ["N", 0.3333, 0.1667, 0.1788], ["N", 0.5, 0.5, 0.1788], ["N", 0.6667, 0.8333, 0.1788], ["N", 0.5, 0.0, 0.1788], ["N", 0.6667, 0.3333, 0.1788], ["N", 0.8333, 0.6667, 0.1788], ["N", 0.8333, 0.1667, 0.1788], ["Ga", 0.0, 0.5, 0.2203], ["Ga", 0.1667, 0.8333, 0.2203], ["Ga", 0.0, 0.0, 0.2203], ["Ga", 0.1667, 0.3333, 0.2203], ["Ga", 0.3333, 0.6667, 0.2203], ["Ga", 0.3333, 0.1667, 0.2203], ["Ga", 0.5, 0.5, 0.2203], ["Ga", 0.6667, 0.8333, 0.2203], ["Ga", 0.5, 0.0, 0.2203], ["Ga", 0.6667, 0.3333, 0.2203], ["Ga", 0.8333, 0.6667, 0.2203], ["Ga", 0.8333, 0.1667, 0.2203], ["N", 0.1667, 0.6667, 0.2338], ["N", 0.3333, 1.0, 0.2338], ["N", 0.1667, 0.1667, 0.2338], ["N", 0.3333, 0.5, 0.2338], ["N", 0.5, 0.8333, 0.2338], ["N", 0.5, 0.3333, 0.2338], ["N", 0.6667, 0.6667, 0.2338], ["N", 0.8333, 1.0, 0.2338], ["N", 0.6667, 0.1667, 0.2338], ["N", 0.8333, 0.5, 0.2338], ["N", 0.0, 0.8333, 0.2338], ["N", 1.0, 0.3333, 0.2338], ["H", 0.3333, 1.0, 0.2555], ["H", 0.1667, 0.1667, 0.2555], ["H", 0.3333, 0.5, 0.2555], ["H", 0.5, 0.8333, 0.2555], ["H", 0.6667, 0.6667, 0.2555], ["H", 0.6667, 0.1667, 0.2555], ["H", 0.8333, 0.5, 0.2555], ["H", 0.0, 0.8333, 0.2555], ["H", 1.0, 0.3333, 0.2555], ["O", 0.3354, 0.679, 0.633], ["O", 0.6747, 0.1031, 0.7397], ["O", 0.0287, 0.657, 0.6866], ["Sn", 0.6804, 0.8236, 0.7094], ["O", 0.0624, 0.8457, 0.7548], ["O", 0.8925, 0.8307, 0.9188], ["Sn", 0.6304, 0.6046, 0.6556], ["Sn", 0.8199, 0.4675, 0.9359], ["O", 0.8113, 0.1843, 0.6331], ["Sn", 0.5073, 0.836, 0.6556], ["Sn", 0.5306, 0.9455, 0.7654], ["O", 0.4879, 0.5222, 0.9563], ["La", 0.144, 0.9893, 0.9295], ["La", 0.3241, 0.6068, 0.7131], ["O", 0.3166, 0.6563, 0.9612], ["O", 0.7102, 0.3877, 0.8104], ["O", 0.7021, 0.3005, 0.9648], ["Sn", 0.7098, 0.8464, 0.8317], ["Sn", 0.841, 0.5897, 0.8144], ["Sn", 0.5434, 0.2141, 0.8265], ["O", 0.3666, 0.1685, 0.6362], ["O", 0.9317, 0.2413, 0.7947], ["O", 0.5788, 0.4414, 0.686], ["La", 0.0568, 0.5223, 0.8742], ["O", 0.1892, 0.5292, 0.8273], ["Sn", 0.6771, 0.5333, 0.7216], ["O", 0.1369, 0.8144, 0.9626], ["O", 0.7619, 0.7045, 0.8009], ["O", 0.8112, 0.6701, 0.6344], ["O", 0.596, 0.0601, 0.91], ["O", 0.5119, 0.9948, 0.6346], ["Sn", 0.3191, 0.9416, 0.8807], ["O", 0.1647, 0.1206, 0.7665], ["La", 0.1404, 0.4179, 0.7783], ["O", 0.9417, 0.2904, 0.8603], ["O", 0.3583, 0.7355, 0.7828], ["O", 0.8692, 0.3558, 0.9088], ["O", 0.8297, 0.3107, 0.6858], ["O", 0.5864, 0.102, 0.7954], ["O", 0.9722, 0.573, 0.7873], ["O", 0.4668, 0.4778, 0.6335], ["O", 0.0254, 0.0484, 0.9621], ["O", 0.4248, 0.4522, 0.8969], ["O", 0.2925, 0.8696, 0.9196], ["O", 0.6489, 0.2552, 0.8652], ["Sn", 0.3092, 0.4545, 0.9312], ["Sn", 0.1556, 0.7423, 0.7699], ["La", 0.7671, 0.3031, 0.7691], ["O", 0.6438, 0.7957, 0.6348], ["O", 0.8514, 0.9901, 0.726], ["O", 0.7796, 0.605, 0.9604], ["Sn", 0.9749, 0.486, 0.71], ["O", 0.5796, 0.4496, 0.7595], ["La", 0.5835, 0.209, 0.6608], ["O", 0.3912, 0.1925, 0.7991], ["O", 0.1534, 0.3568, 0.9629], ["O", 0.1156, 0.909, 0.8752], ["O", 0.4841, 0.3458, 0.8481], ["O", 0.3213, 0.4422, 0.7443], ["O", 0.1588, 0.0142, 0.6971], ["O", 0.8234, 0.1353, 0.9621], ["Sn", 0.2297, 0.0201, 0.7355], ["Sn", 0.6888, 0.6859, 0.9333], ["O", 0.207, 0.5422, 0.912], ["O", 0.7665, 0.7509, 0.8588], ["Sn", 0.9069, 0.7388, 0.8835], ["O", 0.1663, 0.2502, 0.9155], ["O", 0.4961, 0.7064, 0.8314], ["O", 0.727, 0.5638, 0.9023], ["O", 0.0479, 0.0249, 0.6357], ["La", 0.5341, 0.6359, 0.7783], ["O", 0.1467, 0.8071, 0.6344], ["Sn", 0.3222, 0.737, 0.8248], ["O", 0.1256, 0.4838, 0.6825], ["Sn", 0.1739, 0.6789, 0.9391], ["O", 0.6657, 0.9713, 0.6857], ["O", 0.5275, 0.9927, 0.9622], ["O", 0.9938, 0.1898, 0.6828], ["Sn", 0.5122, 0.1428, 0.9392], ["O", 0.349, 0.4234, 0.7979], ["O", 0.1976, 0.8169, 0.81], ["La", 0.901, 0.9242, 0.7683], ["O", 0.1471, 0.3288, 0.6333], ["O", 0.0008, 0.6413, 0.9117], ["O", 0.2925, 0.76, 0.8651], ["O", 0.6695, 0.8899, 0.7891], ["O", 0.3308, 0.9154, 0.751], ["Sn", 0.9445, 0.162, 0.8314], ["O", 0.4016, 0.2038, 0.7328], ["Sn", 0.7655, 0.1801, 0.8842], ["Sn", 0.1697, 0.6646, 0.656], ["O", 0.9237, 0.9763, 0.8182], ["O", 0.3881, 0.1312, 0.9019], ["O", 0.5236, 0.7945, 0.7379], ["O", 0.7064, 0.8359, 0.964], ["O", 0.0169, 0.4994, 0.6333], ["O", 0.3521, 0.1389, 0.9608], ["O", 0.136, 0.5944, 0.7419], ["Sn", 0.8333, 0.1488, 0.7091], ["O", 0.9258, 0.6186, 0.8523], ["O", 0.7115, 0.7119, 0.7414], ["O", 0.1455, 0.2193, 0.8373], ["O", 0.6779, 0.3656, 0.6317], ["O", 0.8187, 0.4835, 0.7319], ["O", 0.9543, 0.3218, 0.7358], ["Sn", 0.5419, 0.3581, 0.8879], ["O", 0.5933, 0.7775, 0.9145], ["O", 0.385, 0.0359, 0.8437], ["O", 0.9969, 0.5167, 0.9604], ["O", 0.8454, 0.081, 0.91], ["O", 0.6054, 0.3384, 0.9248], ["O", 0.522, 0.6806, 0.683], ["La", 0.2261, 0.2138, 0.6631], ["Sn", 0.6671, 0.9571, 0.9362], ["Sn", 0.9982, 0.1919, 0.9395], ["O", 0.7491, 0.0332, 0.8497], ["La", 0.3345, 0.4392, 0.8483], ["O", 0.3398, 0.7873, 0.6817], ["Sn", 0.9807, 0.3179, 0.6535], ["La", 0.184, 0.0335, 0.8222], ["O", 0.7682, 0.7153, 0.6897], ["Sn", 0.372, 0.3021, 0.7658], ["La", 0.9937, 0.8409, 0.6656]]}, "structure_after_r2scan": {"lattice_angstrom": [[9.567, 5.524, 0.0], [-9.567, 5.524, 0.0], [0.0, 0.0, 47.165]], "sites_fractional": [["Ga", 0.0007, 0.5011, 0.5933], ["Ga", 0.1652, 0.8328, 0.5947], ["Ga", 0.0079, 0.0071, 0.5971], ["Ga", 0.1648, 0.3346, 0.5937], ["Ga", 0.3346, 0.6675, 0.5933], ["Ga", 0.3405, 0.1682, 0.5965], ["Ga", 0.4947, 0.4957, 0.5947], ["Ga", 0.6676, 0.8305, 0.5949], ["Ga", 0.5006, 1.0, 0.5943], ["Ga", 0.6694, 0.3402, 0.5933], ["Ga", 0.8311, 0.6668, 0.5952], ["Ga", 0.8283, 0.1677, 0.5949], ["N", 0.1678, 0.668, 0.5807], ["N", 0.3328, 0.9987, 0.5819], ["N", 0.1733, 0.1706, 0.5818], ["N", 0.3313, 0.5003, 0.5807], ["N", 0.5032, 0.8346, 0.581], ["N", 0.4996, 0.3339, 0.5804], ["N", 0.6636, 0.6635, 0.5812], ["N", 0.8356, 0.0012, 0.5832], ["N", 0.6638, 0.1683, 0.5806], ["N", 0.8379, 0.5059, 0.5806], ["N", 0.999, 0.8358, 0.5821], ["N", 0.9972, 0.3325, 0.5806], ["Ga", 0.1668, 0.6671, 0.5396], ["Ga", 0.3333, 0.0003, 0.5403], ["Ga", 0.168, 0.1669, 0.5405], ["Ga", 0.3333, 0.4998, 0.5396], ["Ga", 0.5008, 0.8339, 0.5397], ["Ga", 0.4993, 0.3331, 0.5398], ["Ga", 0.6662, 0.6659, 0.54], ["Ga", 0.8343, 0.0002, 0.5408], ["Ga", 0.6663, 0.1669, 0.5397], ["Ga", 0.834, 0.5013, 0.5395], ["Ga", 0.9996, 0.8338, 0.5405], ["Ga", 0.9995, 0.333, 0.5396], ["N", 0.0, 0.5, 0.5262], ["N", 0.1667, 0.8333, 0.5262], ["N", 0.0, 0.0, 0.5262], ["N", 0.1667, 0.3333, 0.5262], ["N", 0.3333, 0.6667, 0.5262], ["N", 0.3333, 0.1667, 0.5262], ["N", 0.5, 0.5, 0.5262], ["N", 0.6667, 0.8333, 0.5262], ["N", 0.5, 0.0, 0.5262], ["N", 0.6667, 0.3333, 0.5262], ["N", 0.8333, 0.6667, 0.5262], ["N", 0.8333, 0.1667, 0.5262], ["Ga", 0.0, 0.5, 0.4847], ["Ga", 0.1667, 0.8333, 0.4847], ["Ga", 0.0, 0.0, 0.4847], ["Ga", 0.1667, 0.3333, 0.4847], ["Ga", 0.3333, 0.6667, 0.4847], ["Ga", 0.3333, 0.1667, 0.4847], ["Ga", 0.5, 0.5, 0.4847], ["Ga", 0.6667, 0.8333, 0.4847], ["Ga", 0.5, 0.0, 0.4847], ["Ga", 0.6667, 0.3333, 0.4847], ["Ga", 0.8333, 0.6667, 0.4847], ["Ga", 0.8333, 0.1667, 0.4847], ["N", 0.1667, 0.6667, 0.4712], ["N", 0.3333, 1.0, 0.4712], ["N", 0.1667, 0.1667, 0.4712], ["N", 0.3333, 0.5, 0.4712], ["N", 0.5, 0.8333, 0.4712], ["N", 0.5, 0.3333, 0.4712], ["N", 0.6667, 0.6667, 0.4712], ["N", 0.8333, 1.0, 0.4712], ["N", 0.6667, 0.1667, 0.4712], ["N", 0.8333, 0.5, 0.4712], ["N", 0.0, 0.8333, 0.4712], ["N", 1.0, 0.3333, 0.4712], ["Ga", 0.1667, 0.6667, 0.4297], ["Ga", 0.3333, 1.0, 0.4297], ["Ga", 0.1667, 0.1667, 0.4297], ["Ga", 0.3333, 0.5, 0.4297], ["Ga", 0.5, 0.8333, 0.4297], ["Ga", 0.5, 0.3333, 0.4297], ["Ga", 0.6667, 0.6667, 0.4297], ["Ga", 0.8333, 1.0, 0.4297], ["Ga", 0.6667, 0.1667, 0.4297], ["Ga", 0.8333, 0.5, 0.4297], ["Ga", 0.0, 0.8333, 0.4297], ["Ga", 1.0, 0.3333, 0.4297], ["N", 0.0, 0.5, 0.4161], ["N", 0.1667, 0.8333, 0.4161], ["N", 0.0, 0.0, 0.4161], ["N", 0.1667, 0.3333, 0.4161], ["N", 0.3333, 0.6667, 0.4161], ["N", 0.3333, 0.1667, 0.4161], ["N", 0.5, 0.5, 0.4161], ["N", 0.6667, 0.8333, 0.4161], ["N", 0.5, 0.0, 0.4161], ["N", 0.6667, 0.3333, 0.4161], ["N", 0.8333, 0.6667, 0.4161], ["N", 0.8333, 0.1667, 0.4161], ["Ga", 0.0, 0.5, 0.3746], ["Ga", 0.1667, 0.8333, 0.3746], ["Ga", 0.0, 0.0, 0.3746], ["Ga", 0.1667, 0.3333, 0.3746], ["Ga", 0.3333, 0.6667, 0.3746], ["Ga", 0.3333, 0.1667, 0.3746], ["Ga", 0.5, 0.5, 0.3746], ["Ga", 0.6667, 0.8333, 0.3746], ["Ga", 0.5, 0.0, 0.3746], ["Ga", 0.6667, 0.3333, 0.3746], ["Ga", 0.8333, 0.6667, 0.3746], ["Ga", 0.8333, 0.1667, 0.3746], ["N", 0.1667, 0.6667, 0.361], ["N", 0.3333, 1.0, 0.361], ["N", 0.1667, 0.1667, 0.361], ["N", 0.3333, 0.5, 0.361], ["N", 0.5, 0.8333, 0.361], ["N", 0.5, 0.3333, 0.361], ["N", 0.6667, 0.6667, 0.361], ["N", 0.8333, 1.0, 0.361], ["N", 0.6667, 0.1667, 0.361], ["N", 0.8333, 0.5, 0.361], ["N", 0.0, 0.8333, 0.361], ["N", 1.0, 0.3333, 0.361], ["H", 0.3333, 1.0, 0.3394], ["H", 0.1667, 0.1667, 0.3394], ["H", 0.3333, 0.5, 0.3394], ["H", 0.5, 0.8333, 0.3394], ["H", 0.6667, 0.6667, 0.3394], ["H", 0.6667, 0.1667, 0.3394], ["H", 0.8333, 0.5, 0.3394], ["H", 0.0, 0.8333, 0.3394], ["H", 1.0, 0.3333, 0.3394], ["Ga", 0.0004, 0.5005, 0.9999], ["Ga", 0.1626, 0.8314, 0.001], ["Ga", 0.9993, 0.0056, 0.0001], ["Ga", 0.1664, 0.3354, 0.0017], ["Ga", 0.332, 0.6654, 0.9994], ["Ga", 0.3373, 0.1649, 0.9996], ["Ga", 0.4987, 0.5025, 0.9968], ["Ga", 0.671, 0.833, 0.002], ["Ga", 0.5008, 0.9955, 0.0012], ["Ga", 0.6701, 0.3314, 0.0016], ["Ga", 0.8296, 0.6616, 0.9988], ["Ga", 0.8278, 0.1642, 0.0011], ["N", 0.1664, 0.6658, 0.014], ["N", 0.3335, 0.9969, 0.0137], ["N", 0.172, 0.1692, 0.0135], ["N", 0.3354, 0.5009, 0.0133], ["N", 0.5006, 0.8294, 0.0136], ["N", 0.502, 0.3369, 0.0119], ["N", 0.6647, 0.6622, 0.0131], ["N", 0.8344, 0.0018, 0.0149], ["N", 0.6634, 0.1621, 0.0154], ["N", 0.8352, 0.5011, 0.0139], ["N", 0.9939, 0.8336, 0.0126], ["N", 0.9963, 0.3321, 0.0137], ["Ga", 0.1668, 0.6663, 0.055], ["Ga", 0.3335, 0.9997, 0.0551], ["Ga", 0.1677, 0.1669, 0.0549], ["Ga", 0.3346, 0.5007, 0.0547], ["Ga", 0.4997, 0.8326, 0.0551], ["Ga", 0.5, 0.3346, 0.0542], ["Ga", 0.6661, 0.6651, 0.0547], ["Ga", 0.8339, 0.0006, 0.0556], ["Ga", 0.6664, 0.1659, 0.0559], ["Ga", 0.8341, 0.5008, 0.0551], ["Ga", 0.9984, 0.8332, 0.0545], ["Ga", 0.9991, 0.3334, 0.0551], ["N", 0.0, 0.5, 0.0686], ["N", 0.1667, 0.8333, 0.0686], ["N", 0.0, 0.0, 0.0686], ["N", 0.1667, 0.3333, 0.0686], ["N", 0.3333, 0.6667, 0.0686], ["N", 0.3333, 0.1667, 0.0686], ["N", 0.5, 0.5, 0.0686], ["N", 0.6667, 0.8333, 0.0686], ["N", 0.5, 0.0, 0.0686], ["N", 0.6667, 0.3333, 0.0686], ["N", 0.8333, 0.6667, 0.0686], ["N", 0.8333, 0.1667, 0.0686], ["Ga", 0.0, 0.5, 0.1101], ["Ga", 0.1667, 0.8333, 0.1101], ["Ga", 0.0, 0.0, 0.1101], ["Ga", 0.1667, 0.3333, 0.1101], ["Ga", 0.3333, 0.6667, 0.1101], ["Ga", 0.3333, 0.1667, 0.1101], ["Ga", 0.5, 0.5, 0.1101], ["Ga", 0.6667, 0.8333, 0.1101], ["Ga", 0.5, 0.0, 0.1101], ["Ga", 0.6667, 0.3333, 0.1101], ["Ga", 0.8333, 0.6667, 0.1101], ["Ga", 0.8333, 0.1667, 0.1101], ["N", 0.1667, 0.6667, 0.1237], ["N", 0.3333, 1.0, 0.1237], ["N", 0.1667, 0.1667, 0.1237], ["N", 0.3333, 0.5, 0.1237], ["N", 0.5, 0.8333, 0.1237], ["N", 0.5, 0.3333, 0.1237], ["N", 0.6667, 0.6667, 0.1237], ["N", 0.8333, 1.0, 0.1237], ["N", 0.6667, 0.1667, 0.1237], ["N", 0.8333, 0.5, 0.1237], ["N", 0.0, 0.8333, 0.1237], ["N", 1.0, 0.3333, 0.1237], ["Ga", 0.1667, 0.6667, 0.1652], ["Ga", 0.3333, 1.0, 0.1652], ["Ga", 0.1667, 0.1667, 0.1652], ["Ga", 0.3333, 0.5, 0.1652], ["Ga", 0.5, 0.8333, 0.1652], ["Ga", 0.5, 0.3333, 0.1652], ["Ga", 0.6667, 0.6667, 0.1652], ["Ga", 0.8333, 1.0, 0.1652], ["Ga", 0.6667, 0.1667, 0.1652], ["Ga", 0.8333, 0.5, 0.1652], ["Ga", 0.0, 0.8333, 0.1652], ["Ga", 1.0, 0.3333, 0.1652], ["N", 0.0, 0.5, 0.1788], ["N", 0.1667, 0.8333, 0.1788], ["N", 0.0, 0.0, 0.1788], ["N", 0.1667, 0.3333, 0.1788], ["N", 0.3333, 0.6667, 0.1788], ["N", 0.3333, 0.1667, 0.1788], ["N", 0.5, 0.5, 0.1788], ["N", 0.6667, 0.8333, 0.1788], ["N", 0.5, 0.0, 0.1788], ["N", 0.6667, 0.3333, 0.1788], ["N", 0.8333, 0.6667, 0.1788], ["N", 0.8333, 0.1667, 0.1788], ["Ga", 0.0, 0.5, 0.2203], ["Ga", 0.1667, 0.8333, 0.2203], ["Ga", 0.0, 0.0, 0.2203], ["Ga", 0.1667, 0.3333, 0.2203], ["Ga", 0.3333, 0.6667, 0.2203], ["Ga", 0.3333, 0.1667, 0.2203], ["Ga", 0.5, 0.5, 0.2203], ["Ga", 0.6667, 0.8333, 0.2203], ["Ga", 0.5, 0.0, 0.2203], ["Ga", 0.6667, 0.3333, 0.2203], ["Ga", 0.8333, 0.6667, 0.2203], ["Ga", 0.8333, 0.1667, 0.2203], ["N", 0.1667, 0.6667, 0.2338], ["N", 0.3333, 1.0, 0.2338], ["N", 0.1667, 0.1667, 0.2338], ["N", 0.3333, 0.5, 0.2338], ["N", 0.5, 0.8333, 0.2338], ["N", 0.5, 0.3333, 0.2338], ["N", 0.6667, 0.6667, 0.2338], ["N", 0.8333, 1.0, 0.2338], ["N", 0.6667, 0.1667, 0.2338], ["N", 0.8333, 0.5, 0.2338], ["N", 0.0, 0.8333, 0.2338], ["N", 1.0, 0.3333, 0.2338], ["H", 0.3333, 1.0, 0.2555], ["H", 0.1667, 0.1667, 0.2555], ["H", 0.3333, 0.5, 0.2555], ["H", 0.5, 0.8333, 0.2555], ["H", 0.6667, 0.6667, 0.2555], ["H", 0.6667, 0.1667, 0.2555], ["H", 0.8333, 0.5, 0.2555], ["H", 0.0, 0.8333, 0.2555], ["H", 1.0, 0.3333, 0.2555], ["O", 0.3377, 0.6857, 0.6326], ["O", 0.6748, 0.1175, 0.7391], ["O", 0.032, 0.6647, 0.6859], ["Sn", 0.6831, 0.8355, 0.7091], ["O", 0.0662, 0.8554, 0.7523], ["O", 0.8912, 0.8392, 0.9185], ["Sn", 0.6344, 0.615, 0.6553], ["Sn", 0.8226, 0.4733, 0.9365], ["O", 0.8146, 0.1916, 0.633], ["Sn", 0.5087, 0.8429, 0.6552], ["Sn", 0.535, 0.9601, 0.765], ["O", 0.4885, 0.5269, 0.9561], ["La", 0.1459, 0.9952, 0.9301], ["La", 0.327, 0.6196, 0.7129], ["O", 0.3167, 0.6578, 0.9605], ["O", 0.7118, 0.4021, 0.8105], ["O", 0.7, 0.3046, 0.9646], ["Sn", 0.7155, 0.8642, 0.831], ["Sn", 0.8461, 0.6036, 0.8141], ["Sn", 0.5462, 0.2253, 0.8266], ["O", 0.3692, 0.1734, 0.6355], ["O", 0.9352, 0.2598, 0.7949], ["O", 0.585, 0.4542, 0.6858], ["La", 0.0586, 0.5341, 0.8742], ["O", 0.1944, 0.547, 0.8277], ["Sn", 0.6783, 0.544, 0.7216], ["O", 0.1387, 0.8197, 0.9628], ["O", 0.7696, 0.7188, 0.7999], ["O", 0.8145, 0.6779, 0.6342], ["O", 0.5959, 0.0684, 0.9095], ["O", 0.5153, 0.0005, 0.6338], ["Sn", 0.3242, 0.9532, 0.881], ["O", 0.167, 0.1301, 0.7664], ["La", 0.1448, 0.4363, 0.7789], ["O", 0.9437, 0.3035, 0.8604], ["O", 0.3591, 0.7482, 0.7829], ["O", 0.8708, 0.3637, 0.9088], ["O", 0.8338, 0.3213, 0.6856], ["O", 0.5892, 0.1159, 0.7948], ["O", 0.9762, 0.5868, 0.787], ["O", 0.4705, 0.4844, 0.6336], ["O", 0.0246, 0.0528, 0.9619], ["O", 0.4216, 0.4586, 0.8974], ["O", 0.2908, 0.8749, 0.9194], ["O", 0.6516, 0.2651, 0.8648], ["Sn", 0.3074, 0.463, 0.9319], ["Sn", 0.1605, 0.7576, 0.7694], ["La", 0.7704, 0.318, 0.769], ["O", 0.6432, 0.8, 0.6345], ["O", 0.8513, 0.002, 0.7267], ["O", 0.7813, 0.6108, 0.9598], ["Sn", 0.978, 0.4969, 0.7098], ["O", 0.5805, 0.4619, 0.7592], ["La", 0.5915, 0.2147, 0.6599], ["O", 0.3931, 0.2039, 0.7994], ["O", 0.1529, 0.3606, 0.9631], ["O", 0.1196, 0.9197, 0.8752], ["O", 0.48, 0.3513, 0.8485], ["O", 0.3228, 0.456, 0.745], ["O", 0.1683, 0.0272, 0.6964], ["O", 0.8227, 0.1404, 0.9619], ["Sn", 0.2347, 0.0337, 0.7351], ["Sn", 0.687, 0.6921, 0.9331], ["O", 0.2071, 0.5503, 0.9115], ["O", 0.7762, 0.7685, 0.8571], ["Sn", 0.9061, 0.748, 0.8835], ["O", 0.1656, 0.2581, 0.9155], ["O", 0.5019, 0.7253, 0.8308], ["O", 0.72, 0.5752, 0.9005], ["O", 0.05, 0.0296, 0.6354], ["La", 0.5375, 0.6509, 0.7779], ["O", 0.1469, 0.8106, 0.6338], ["Sn", 0.3263, 0.7557, 0.8249], ["O", 0.1293, 0.4917, 0.6825], ["Sn", 0.1742, 0.6853, 0.9391], ["O", 0.6688, 0.9818, 0.6853], ["O", 0.5265, 0.9976, 0.9616], ["O", 0.9953, 0.1976, 0.6832], ["Sn", 0.5167, 0.1536, 0.9396], ["O", 0.3559, 0.4389, 0.7982], ["O", 0.1987, 0.832, 0.8094], ["La", 0.9085, 0.9354, 0.7677], ["O", 0.1485, 0.3324, 0.6329], ["O", 0.9964, 0.6465, 0.9117], ["O", 0.2953, 0.772, 0.8651], ["O", 0.6742, 0.9051, 0.7885], ["O", 0.3375, 0.9309, 0.7507], ["Sn", 0.9487, 0.1786, 0.8312], ["O", 0.403, 0.2191, 0.7328], ["Sn", 0.7669, 0.1895, 0.8841], ["Sn", 0.1719, 0.67, 0.6554], ["O", 0.9283, 0.9946, 0.8174], ["O", 0.3904, 0.141, 0.9022], ["O", 0.5268, 0.8082, 0.7379], ["O", 0.7052, 0.841, 0.9635], ["O", 0.0203, 0.5033, 0.633], ["O", 0.3549, 0.1468, 0.9607], ["O", 0.1392, 0.6081, 0.7417], ["Sn", 0.8358, 0.1605, 0.7093], ["O", 0.929, 0.6316, 0.852], ["O", 0.7133, 0.7228, 0.7408], ["O", 0.1502, 0.2387, 0.837], ["O", 0.6792, 0.3714, 0.631], ["O", 0.821, 0.4957, 0.7313], ["O", 0.9562, 0.3348, 0.7359], ["Sn", 0.541, 0.368, 0.8882], ["O", 0.5916, 0.7843, 0.9139], ["O", 0.3909, 0.0429, 0.8435], ["O", 0.9988, 0.522, 0.9605], ["O", 0.8444, 0.0874, 0.9096], ["O", 0.6119, 0.348, 0.9239], ["O", 0.5235, 0.6895, 0.683], ["La", 0.2335, 0.223, 0.6621], ["Sn", 0.6661, 0.9633, 0.9359], ["Sn", 0.9976, 0.1966, 0.9395], ["O", 0.7518, 0.0481, 0.8491], ["La", 0.3422, 0.4601, 0.8485], ["O", 0.3416, 0.797, 0.681], ["Sn", 0.9841, 0.3237, 0.6535], ["La", 0.1883, 0.0501, 0.8241], ["O", 0.7724, 0.7316, 0.689], ["Sn", 0.3736, 0.3142, 0.7663], ["La", 0.9987, 0.8488, 0.6655]]}, "definitions": "The barrier for holes is the channel's valence edge less the insulator's, and that for electrons is the insulator's conduction edge less the channel's. By our own rule, the glass's valence edge passes over one filled level for every 20 anions, which in oxides usually puts it 0.2 to 0.7 eV under the highest, and with nitrogen can put it further. Its conduction edge passes over up to as many empty levels that are spread over fewer than ten atoms.", "run_times": ["r²SCAN and HSE06 on the channel's crystal (4 atoms): 11 s on 16 vCPUs (Intel Xeon).", "melt, quench and vibrations of the glass with PET-MAD, 6 runs (114 atoms): 973 to 2,774 s each on 4 vCPUs (AMD EPYC, Intel Xeon).", "r²SCAN relaxation of the glass in the DFT code, 6 runs (114 atoms): 178 to 932 s each on 16 vCPUs (AMD EPYC, Intel Xeon).", "levels of the glass in the DFT code, once with HSE06 and twice with dielectric-dependent PBE0, 6 runs (114 atoms): 423 to 770 s each on 16 vCPUs (AMD EPYC, Intel Xeon).", "melt and quench of the insulator on the channel with PET-MAD, 10 runs (291 atoms): 539 to 1,801 s each on 16 vCPUs (AMD EPYC, Intel Xeon).", "r²SCAN relaxation of the stack in the DFT code, 10 runs (381 atoms): 445 to 989 s each on 16 vCPUs (Intel Xeon)."]}